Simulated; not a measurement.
{"material": "amorphous B₆₂La₂₄Si₇Ti₇ oxide", "family": "silicate glasses and oxynitrides", "design": {"base": "B", "second": "Ti", "second_percent": 7, "third": "Si", "third_percent": 7, "fourth": "La", "fourth_percent": 24, "nitrogen": 0}, "nominal_atomic_percent": {"B": 24.12, "La": 9.34, "O": 61.09, "Si": 2.72, "Ti": 2.72}, "method": "One cell of this glass, which learned potentials quenched from the melt and DFT then relaxed. One cell's values scatter about the glass's. Springs kept the hot anions from pairing. So fast a quench leaves more disorder than a real glass has, and the composition may really crystallise or unmix. VASP then calculated the cells in r²SCAN+rVV10 at one k-point, without spin. A learned potential proposes how the ions follow a strain or a field, and directions in which it slides are pinned. That can leave one cell's modulus a fifth too high. The moduli are Voigt's averages, an upper bound. Neighbours are counted within 1.32 times the cation's usual distance to its three nearest anions, and their means are over the cations. The mean bond length averages each kind of bond's median. The formation energy is from the elements' crystals and molecules, with no correction. The electrons' responses are plain r²SCAN's. The spectrum is of independent electrons on a finer mesh, with the empty bands raised by HSE06's shift. Tauc's line is fitted where α is 30,000 to 200,000 per cm, and no gap is given where it ends well below the cells' lowest transitions. The index is at 633 nm, from ε∞ in a finite field, with that spectrum's dispersion.", "check_against_measurements": {"summary": "Against measurements on dense films and bulk glasses of oxides and oxynitrides, this method's mean error, and its root-mean-square error in a change, were: density 1% low and 5% (45 cases); Young's modulus 18% low and 21% (29 cases); index 1% high and 3% (34 cases); dielectric constant κ 3% low and 37% (76 cases); Tauc gap 13% low and 23% (31 cases, and 1 with no value). Over amorphous materials of all sorts, they were 1% high and 2% for 50 bond lengths, and 1% high and 13% for 53 coordination numbers. No formation energy or thermal conductivity was compared.", "properties": {"density": {"bar": "met", "least_change_taken_as_resolved": "12%"}, "Young's modulus": {"bar": "missed, with an error in a change of 21% (23% among films), against a bar of 11% and 64% for predicting no change", "least_change_taken_as_resolved": "26%"}, "refractive index": {"bar": "missed, with an error in a change of 4.1% among films, against a bar of 3.5% and 19% for predicting no change", "least_change_taken_as_resolved": "7%"}, "dielectric constant κ": {"bar": "missed, with an error in a change of 37% (45% among films), against a bar of 15% and 90% for predicting no change", "least_change_taken_as_resolved": "57%"}, "Tauc gap": {"bar": "missed, with an error in a change of 23%, against a bar of 9% and 39% for predicting no change", "least_change_taken_as_resolved": "26%"}, "mean bond length": {"bar": "missed, with an error in a change of 2.7% among films, against a bar of 2% and 22% for predicting no change", "least_change_taken_as_resolved": "4%"}, "mean coordination number": {"bar": "missed, with an error in a change of 13% (15% among films), against a bar of 10% and 69% for predicting no change", "least_change_taken_as_resolved": "17%"}}}, "atoms_in_the_cell": {"B": 25, "La": 9, "O": 63, "Si": 3, "Ti": 3}, "density_g_per_cm3": 3.413, "youngs_modulus_gpa": 42.677, "mean_coordination": 4.325, "mean_bond_length_angstrom": 1.896, "formation_energy_ev_per_atom": -2.929, "static_dielectric_constant": 8.702, "refractive_index": 1.707, "tauc_gap_ev": 4.751, "bulk_modulus_gpa": 34.629, "shear_modulus_gpa": 16.482, "electronic_dielectric_constant": 2.854, "hse06_gap_between_levels_at_gamma_ev": 4.274, "failures": [], "structure_from_the_learned_potential": {"cubic_cell_side_angstrom": 10.986, "positions_angstrom": {"B": [[1.906, 1.134, 4.054], [2.996, 9.973, 7.549], [2.702, 4.328, 7.765], [5.096, 4.595, 7.683], [10.183, 1.761, 7.123], [7.886, 9.169, 3.04], [3.978, 3.65, 10.795], [4.812, 4.509, 4.123], [6.928, 0.709, 8.664], [9.868, 7.449, 3.824], [3.165, 4.22, 2.067], [8.958, 6.442, 5.981], [4.703, 10.385, 3.228], [6.127, 6.638, 8.559], [5.114, 10.005, 8.868], [8.121, 1.083, 5.693], [2.962, 9.985, 4.778], [9.433, 3.05, 3.678], [7.095, 5.277, 1.479], [7.775, 7.566, 0.796], [0.471, 10.465, 0.068], [1.053, 7.112, 2.573], [7.074, 10.034, 5.186], [5.727, 8.66, 1.737], [9.747, 3.391, 9.374]], "La": [[0.71, 6.809, 7.003], [1.179, 5.334, 10.663], [7.79, 3.762, 6.983], [6.762, 1.928, 2.822], [4.508, 1.512, 6.282], [8.661, 10.61, 10.964], [5.135, 8.051, 5.994], [1.497, 1.751, 8.932], [10.326, 10.694, 3.426]], "O": [[2.777, 7.209, 5.852], [8.5, 3.896, 9.624], [7.016, 3.98, 1.135], [1.903, 9.125, 8.04], [0.615, 6.704, 1.393], [9.401, 5.773, 7.049], [5.15, 3.328, 10.196], [8.439, 8.341, 0.001], [8.304, 3.843, 3.948], [7.756, 5.978, 5.343], [7.561, 6.234, 0.629], [6.494, 7.602, 7.737], [2.754, 3.45, 10.294], [10.623, 3.599, 3.98], [2.78, 3.049, 7.369], [4.75, 5.726, 4.775], [4.841, 0.655, 3.647], [5.412, 3.518, 6.964], [3.556, 4.379, 3.392], [10.82, 3.511, 10.151], [6.827, 5.645, 2.799], [6.983, 1.757, 5.566], [5.508, 6.777, 9.769], [10.857, 10.288, 1.275], [8.285, 10.752, 5.308], [9.174, 1.837, 3.179], [3.173, 9.775, 6.064], [7.037, 2.087, 8.635], [7.189, 1.535, 0.378], [6.02, 10.225, 5.968], [3.114, 7.748, 10.102], [0.296, 7.668, 3.612], [10.892, 0.33, 10.165], [1.823, 3.995, 1.997], [0.261, 1.029, 7.075], [7.012, 9.044, 4.223], [2.572, 2.112, 4.723], [9.164, 8.585, 3.256], [9.226, 1.822, 6.095], [1.535, 4.968, 8.122], [7.056, 8.258, 1.948], [2.982, 0.344, 7.848], [1.56, 4.932, 4.983], [8.049, 10.473, 2.51], [4.913, 7.827, 1.056], [9.888, 2.749, 8.099], [5.608, 3.488, 4.177], [0.996, 1.577, 3.166], [4.265, 9.311, 8.044], [1.571, 9.7, 10.671], [5.346, 9.439, 10.1], [5.602, 0.248, 8.527], [3.886, 9.452, 3.893], [5.371, 9.905, 2.126], [2.41, 6.942, 2.925], [1.931, 10.748, 4.272], [7.959, 10.886, 8.819], [6.231, 5.296, 8.133], [4.083, 4.271, 1.089], [9.715, 7.413, 5.367], [0.672, 7.372, 9.364], [3.867, 5.125, 7.903], [9.379, 6.196, 3.3]], "Si": [[4.675, 7.971, 10.442], [8.061, 5.466, 3.811], [1.765, 8.535, 9.566]], "Ti": [[1.419, 3.473, 3.806], [2.858, 6.118, 4.462], [6.96, 2.995, 10.395]]}}, "structure_relaxed_by_dft": {"cubic_cell_side_angstrom": 11.028, "positions_angstrom": {"B": [[1.893, 1.151, 4.136], [3.002, 10.009, 7.611], [2.74, 4.345, 7.796], [5.125, 4.579, 7.714], [10.243, 1.798, 7.079], [7.899, 9.245, 3.037], [3.969, 3.547, 10.857], [4.848, 4.588, 4.117], [6.942, 0.707, 8.708], [9.885, 7.505, 3.833], [3.187, 4.092, 2.13], [9.0, 6.43, 5.968], [4.735, 10.434, 3.256], [6.126, 6.566, 8.634], [5.129, 10.02, 8.92], [8.139, 1.115, 5.675], [2.971, 10.038, 4.825], [9.472, 3.077, 3.658], [7.125, 5.364, 1.413], [7.87, 7.663, 0.815], [0.525, 10.49, 0.097], [1.038, 7.158, 2.591], [7.092, 10.092, 5.212], [5.747, 8.695, 1.75], [9.772, 3.377, 9.371]], "La": [[0.719, 6.807, 7.034], [1.088, 5.339, 10.728], [7.824, 3.778, 6.988], [6.772, 1.991, 2.798], [4.535, 1.51, 6.346], [8.766, 10.722, 11.024], [5.12, 8.097, 6.03], [1.479, 1.81, 8.929], [10.359, 10.75, 3.467]], "O": [[2.762, 7.259, 5.864], [8.521, 3.879, 9.598], [7.004, 4.081, 1.021], [1.92, 9.142, 8.105], [0.613, 6.72, 1.41], [9.44, 5.755, 7.04], [5.11, 3.237, 10.191], [8.589, 8.455, 0.086], [8.331, 3.881, 3.825], [7.8, 5.961, 5.322], [7.646, 6.335, 0.605], [6.447, 7.484, 7.736], [2.73, 3.533, 10.341], [10.637, 3.652, 4.035], [2.842, 3.051, 7.422], [4.769, 5.811, 4.77], [4.9, 0.665, 3.666], [5.435, 3.563, 6.906], [3.571, 4.43, 3.422], [10.828, 3.477, 10.182], [6.847, 5.707, 2.747], [7.004, 1.795, 5.525], [5.532, 6.762, 9.848], [10.95, 10.401, 1.317], [8.308, 10.818, 5.321], [9.206, 1.849, 3.189], [3.167, 9.837, 6.118], [7.031, 2.086, 8.612], [7.244, 1.594, 0.344], [6.059, 10.269, 6.035], [3.138, 7.741, 10.151], [0.275, 7.731, 3.615], [11.027, 0.316, 10.202], [1.827, 3.949, 2.055], [0.301, 1.097, 6.986], [6.996, 9.14, 4.215], [2.607, 2.134, 4.754], [9.177, 8.662, 3.307], [9.235, 1.855, 6.103], [1.554, 4.959, 8.136], [7.096, 8.334, 1.954], [2.987, 0.337, 7.935], [1.568, 4.972, 5.023], [8.089, 10.547, 2.498], [4.951, 7.832, 1.077], [9.96, 2.76, 8.09], [5.675, 3.589, 4.119], [0.927, 1.603, 3.304], [4.285, 9.339, 8.079], [1.572, 9.644, 10.771], [5.356, 9.433, 10.146], [5.62, 0.223, 8.591], [3.92, 9.517, 3.957], [5.352, 9.931, 2.134], [2.393, 6.987, 2.952], [1.945, 10.805, 4.312], [7.984, 10.941, 8.902], [6.257, 5.192, 8.293], [4.136, 3.919, 1.195], [9.753, 7.42, 5.379], [0.691, 7.357, 9.401], [3.902, 5.15, 7.906], [9.386, 6.269, 3.273]], "Si": [[4.696, 7.962, 10.506], [8.077, 5.502, 3.764], [1.783, 8.525, 9.623]], "Ti": [[1.395, 3.488, 3.872], [2.859, 6.159, 4.478], [6.952, 3.023, 10.384]]}}, "run_times": ["melt and quench on the learned potential PET-MAD-S 1.6, 6 runs (100 to 103 atoms): 4,865 to 5,686 s each on 4 vCPUs (Intel Xeon).", "r²SCAN+rVV10 relaxation in VASP, 6 runs (100 to 103 atoms): 329 to 1,357 s each on 16 vCPUs (AMD EPYC, Intel Xeon).", "r²SCAN response to a field in VASP, 4 runs (100 to 103 atoms): 1,476 to 2,745 s each on 16 vCPUs (AMD EPYC).", "r²SCAN response to a field in VASP (again, by damped steps, as the Born charges had missed their sum rule) (103 atoms): 1,845 s on 16 vCPUs (AMD EPYC).", "r²SCAN+rVV10 force constants in VASP, 4 runs (100 to 103 atoms): 649 to 1,049 s each on 16 vCPUs (AMD EPYC).", "r²SCAN+rVV10 elastic constants in VASP, 6 runs (100 to 103 atoms): 1,065 to 3,236 s each on 16 vCPUs (AMD EPYC).", "HSE06 levels in VASP, 4 runs (100 to 103 atoms): 230 to 300 s each on 16 vCPUs (AMD EPYC).", "r²SCAN optical spectrum in VASP, 4 runs (100 to 103 atoms): 559 to 912 s each on 16 vCPUs (AMD EPYC, Intel Xeon)."]}